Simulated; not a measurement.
{"formula": "CaTi2O5", "space_group": "Cmcm", "property": "orbital make-up of the electronic states", "method": {"name": "r²SCAN, with Löwdin's projections of the states", "program": "our DFT code", "known_error": "In our tests on 61 crystals, our DFT code and VASP agreed within 0.05 eV on a centre and 1 point on a share nine times in ten, but another choice of orbitals often changes a share by 10 to 60% of itself, and typically moves a centre by 0.1 eV, or by 0.3 for an early metal's d and 0.7 for a metal's p."}, "notes": ["Our DFT code projects the states on free atoms' orbitals, made orthogonal by Löwdin's method, and our own script averages over energy, so counts and shares are approximate.", "A shell's centre is the mean energy of the middle 80% of its filled states, over all its element's atoms, and its marks are the means around their 10% and 90% points. Its count includes its share of the bonds, so a formally empty shell has one too.", "What a shell has below the lowest energy that is counted, as in the 2s bands of N, O and F, is left out, so its count can be short.", "Energies are from the valence-band top, and states are counted down to −12 eV. A shell may have gaps between its marks, so its centre is a mean and needn't be a level. Weight in a distant band can pull a mark far out, and the centre too.", "The shares of the highest filled and the lowest empty state are means over any states that are degenerate with them. Those within 0.3 eV can differ, since a flatter band nearby can outweigh that state.", "The rest of the states lies in shells that aren't named, such as most elements' outer s, or in no orbital, as between the atoms. Most metals' empty p shells aren't projected on, so their neighbours' counts and shares take in part of that weight.", "The empty d shell of Ca is projected on for the shares, and not for the counts.", "The d shell of Ca is wide enough to take in part of the neighbours' states, so its weight in the filled states can be too high.", "The remaining notes are on the crystal's structure and ground state.", "In a wide-gap oxide of Ti, V, Nb, Ta, Mo or W, the gap in r²SCAN is typically 0 to 15% below the measured edge of absorption, by our tests."], "values": {"filled_shells": {"Ti 3d": {"electrons_per_atom": 2.0, "centre_eV": -2.83, "lower_mark_eV": -3.8, "upper_mark_eV": -1.2}, "O 2p": {"electrons_per_atom": 5.0, "centre_eV": -1.99, "lower_mark_eV": -3.6, "upper_mark_eV": -0.4}}, "shares_within_0.3_eV_of_the_valence_band_top_percent": {"O 2p": 95, "Ca 3d": 2, "Ti 3d": 2, "the rest": 2}, "shares_within_0.3_eV_of_the_conduction_band_bottom_percent": {"Ti 3d": 92, "O 2p": 6, "Ca 3d": 1, "the rest": 1}, "shares_of_the_highest_filled_state_percent": {"O 2p": 97, "Ca 3d": 1, "the rest": 2}, "shares_of_the_lowest_empty_state_percent": {"Ti 3d": 95, "O 2p": 3, "Ca 3d": 1}}, "structure": {"cell": {"a": 3.682, "b": 10.386, "c": 10.536}, "sites": [["Ca", "4c", 0, 0.1997, 0.25], ["Ti", "8f", 0, 0.1238, 0.5665], ["O", "4c", 0, 0.8196, 0.25], ["O", "8f", 0, 0.0449, 0.105], ["O", "8f", 0, 0.3174, 0.0553]], "relaxed_in": "r²SCAN", "starting_structure": "a calculated one from the Open Quantum Materials Database"}, "ground_state": {"method": "r²SCAN", "program": "our DFT code", "energy_above_hull_meV_per_atom": 74, "magnetic_order": "none"}, "notes_on_the_results": {"notes": ["The remaining notes are on the crystal's structure and ground state.", "The crystal lies 74 meV per atom above another structure of this formula, one built by analogy with a form of CaGe₂O₅, in space group Pbam."]}, "run_times": {"this_property": ["Our DFT code, r²SCAN single point with density of states, 2 runs (16 atoms, 147 k-points, 1,536-point k-mesh for the density of states): 26 to 27 s each on 16 vCPUs (AMD EPYC).", "Of these, the runs added for the analysis of the shells (methods run: r²SCAN) used 7.2 vCPU-minutes.", "Of these, the runs added for the analysis of the band edges (methods run: r²SCAN) used 6.9 vCPU-minutes.", "A calculation may also rest on runs that weren't added for it."]}}